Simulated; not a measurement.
{"formula": "HfB2O5", "space_group": "P2_1/c", "property": "the elastic constants, and the bulk, shear and Young's moduli", "method": {"name": "small strains, starting from the crystal as relaxed in vdW-DF3-opt2", "program": "VASP 6.6.1", "run_in": "vdW-DF3-opt2", "as_run": ["VASP strained the relaxed crystal, in vdW-DF3-opt2."], "in_general": "The cell is strained slightly along each independent direction, its atoms are relaxed, and the elastic constants are read from the stresses, in the ground state's own method and magnetic order. The moduli are Hill's means for a dense polycrystal at 0 K. They say how a perfect crystal gives at first, and nothing of when it yields or breaks. Our DFT code, VASP or ABINIT gives the forces and stresses, and our own scripts fit the constants to them. Outside our DFT code they also relax the atoms, and they correct VASP's stress for its cutoff."}, "notes": ["VASP strained the relaxed crystal, in vdW-DF3-opt2."], "values": {"bulk_modulus_in_GPa": 232, "shear_modulus_in_GPa": 143, "Young's_modulus_in_GPa": 355}, "structure": {"cell": {"a": 4.387, "b": 6.92, "c": 8.984, "beta": 90.76}, "sites": [["Hf", "4e", 0.0014, 0.1128, 0.1708], ["B", "4e", 0.4638, 0.0865, 0.666], ["B", "4e", 0.4737, 0.7286, 0.5766], ["O", "4e", 0.2128, 0.59, 0.8213], ["O", "4e", 0.2325, 0.5959, 0.5319], ["O", "4e", 0.3024, 0.1553, 0.8077], ["O", "4e", 0.3283, 0.6056, 0.1507], ["O", "4e", 0.345, 0.2212, 0.5541]], "relaxed_in": "vdW-DF3-opt2", "starting_structure": "a calculated one from the Materials Project"}, "notes_on_the_results": {"notes": ["Elastic constants in GPa (atoms relaxed under strains of about 1%, x along a and y in the plane of a and b): C₁₁ = 403, C₁₂ = 144, C₁₃ = 109, C₂₂ = 451, C₂₃ = 154, C₃₃ = 443, C₄₄ = 151, C₅₅ = 137, C₆₆ = 134, C₁₅ = −28.0, C₂₅ = −1.3, C₃₅ = −27.3, C₄₆ = −9.5.", "A polycrystal, by Hill's mean: bulk modulus 232 GPa, shear modulus 143 GPa, Young's modulus 355 GPa, Poisson's ratio 0.25."]}, "run_times": {"this_calculation": ["The learned potential PET-OMat, finite-difference Hessian to precondition DFT's relaxation, 9 runs (32 atoms): 14 to 19 s each on 4 vCPUs (AMD EPYC), summing to 2.5 min.", "VASP, vdW-DF3-opt2 relaxation in a fixed cell for the elastic constants, 9 runs (32 atoms, 72 k-points): from 2.9 min (2 steps) to 14 min (3 steps) on 32 vCPUs, summing to 73 min.", "Together these used 39 vCPU-hours."]}}